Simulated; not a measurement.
{"title": "C₂H₄(g) → C₂H₄*, at neighbouring atoms of two dimers in one row (bare Ge and bare Ge) on Ge(001)-2×1", "sort": "addition to dangling bonds", "process": "epitaxy on Ge from the vapour, or its doping, pretreatment or contamination", "equation": "C₂H₄(g) → C₂H₄*", "surface": "Ge(001)-2×1: rows of dimers, eight to a cell. It is clean. The site is neighbouring atoms of two dimers in one row (Ge and Ge), which are bare. In the equation, * marks a group on the surface.", "molecules": ["ethylene"], "series": [{"series": "addition to dangling bonds, as the reaction changes (crystal: Ge; face: (001)-2×1; cover of the other sites: none; at neighbouring atoms of two dimers in one row (bare Ge and bare Ge))", "what_changes": "the reaction", "here": "C₂H₄(g) → C₂H₄*"}, {"series": "addition to dangling bonds, as the crystal changes (reaction: C₂H₄(g) → C₂H₄*; face: (001)-2×1; cover of the other sites: none; site: neighbouring atoms of two dimers in one row)", "what_changes": "the crystal", "here": "Ge, at neighbouring atoms of two dimers in one row (bare Ge and bare Ge)"}, {"series": "addition to dangling bonds, as the site changes (reaction: C₂H₄(g) → C₂H₄*; crystal: Ge; face: (001)-2×1; cover of the other sites: none)", "what_changes": "the site", "here": "at neighbouring atoms of two dimers in one row (bare Ge and bare Ge)"}], "method": {"slab": "The slab has 7 atomic layers, and was built at the bulk's r²SCAN+rVV10 lattice constants. Its lowest two layers are held, as is the underside's ending of H. The top's reconstruction and cover were chosen, and weren't tested against others. For this record DFT relaxed all but the 64 held atoms of the slab's 144 (Ge₁₁₂H₃₂), in a periodic cell of 16.00 by 16.00 Å at 90° (2.56 nm²) that is 25 Å high.", "dft": "Plane-wave PAW DFT in our DFT code, with a cutoff of 510 eV (around which the plane waves fade out), the single k-point (0.25, 0.25), Gaussian smearing of 0.02 eV and a dipole correction. Each gas is one molecule in a box, at the same cutoff. Structures were converged on r²SCAN+rVV10's own forces, to 0.03 eV/Å unless a doubt says otherwise, by our optimiser, in which a learned potential only chooses the next point. Each energy is then a single point with a search for lower electronic states, magnetic ones included. The values in HSE06-D3(BJ), rev-vdW-DF2 and RPBE are such single points on r²SCAN+rVV10's structures, and not those methods' own minima or saddles. RPBE has no dispersion term, so can put a state that dispersion binds, as it does a large adsorbed molecule, far too high.", "search": "Paths were searched with the potential PET-MAD (PET-MAD-S 1.6, learned from r²SCAN without spin), with D3(BJ) added. From 1 choice of reacting atoms it relaxed 99 poses with the bonds half made, tried to climb from 5 of them to saddles, and drove the bonds from 10 other starts, and found 9 paths, repeats included. One of the lowest paths was then tried in DFT. Each saddle has a negative curvature in DFT, and was followed down on both sides. A lower path, or another reaction altogether, may exist. Any barrier between the gas and the path's start wasn't searched for in DFT.", "zero_point_terms": "They are harmonic, from the vibrations of 13 atoms at and around the reacting bonds, with all the others held. Each is for r²SCAN+rVV10's own states, and needn't suit a method whose value is between others.", "warnings": "The optimiser's points go through the program's interface for dynamics, which can warn of a trajectory's energy whenever the search jumps to an unrelated structure. A real change of electronic state at a given structure shows against its single point, and is then listed as a doubt."}, "known_errors": ["This sort of step missed our check against measurements. Against the measured activation energy of acetylene's sticking on Si(001), with zero-point terms added and the lowest of our mechanisms, r²SCAN+rVV10 was 0.50 eV too low (311% of its size). On the same structures the error was 0.48 eV (302%) in HSE06-D3(BJ), 0.41 eV (255%) in rev-vdW-DF2, 0.01 eV (6%) in RPBE. An apparent activation energy of sticking is only a rough measure of the saddle's energy from the gas.", "In 94 random steps of this kind, a second search with two to four times the tries found a path more than 0.1 eV lower, or one with no barrier, in 6, where barriers averaged 1.0 eV. Six slower ones hadn't ended, and neither search can find a mechanism that wasn't among its routes.", "On our structures, mostly of non-metals, VASP's single points repeated 133 of r²SCAN+rVV10's barriers to 0.008 eV on average (1% of their mean size), and 159 reaction energies to 0.012 eV (1%). A finer k-mesh moved such values by under 0.01 eV on average (under 1%), and by 0.17 eV at most.", "Energies are electronic ones, extrapolated to no smearing, with no zero-point, thermal or entropy terms and no spin–orbit coupling. They hold for this slab and coverage, and the slab's size wasn't varied for this case."], "reacting_bonds": {"site_and_mechanism": "one C atom bonds to each site", "bonds_to_form": ["C145–Ge11", "C146–Ge15"]}, "outcome": "One saddle was found on the path.", "values": [{"quantity": "barrier", "definition": "The energy of the saddle less that of the adsorbed complex. The path itself starts 0.06 eV above the latter, and no barrier between those two was calculated.", "eV": {"r²SCAN+rVV10": 0.36, "HSE06-D3(BJ)": 0.43, "rev-vdW-DF2": 0.32, "RPBE": 0.26}, "agreement": "The slab's 3 methods with dispersion span 0.11 eV, or 31% of r²SCAN+rVV10's value.", "zero_point_term_to_add_eV": {"r²SCAN+rVV10": -0.02}}, {"quantity": "saddle's energy from the gas", "definition": "The energy of the saddle less that of the reactants apart. It's negative where the saddle lies below the gas's level.", "eV": {"r²SCAN+rVV10": -0.38, "HSE06-D3(BJ)": -0.3, "rev-vdW-DF2": -0.25, "RPBE": 0.2}, "agreement": "The slab's 3 methods with dispersion agree on the sign, and span 0.13 eV, or 34% of r²SCAN+rVV10's value. RPBE, without dispersion, has the opposite sign to r²SCAN+rVV10.", "zero_point_term_to_add_eV": {"r²SCAN+rVV10": 0.04}}, {"quantity": "reverse barrier", "definition": "The energy of the saddle less that of the path's end.", "eV": {"r²SCAN+rVV10": 0.82, "HSE06-D3(BJ)": 0.85, "rev-vdW-DF2": 0.63, "RPBE": 0.58}, "agreement": "The slab's 3 methods with dispersion span 0.22 eV, or 27% of r²SCAN+rVV10's value.", "zero_point_term_to_add_eV": {"r²SCAN+rVV10": -0.05}}, {"quantity": "adsorption energy", "definition": "The energy of the adsorbed complex less that of the reactants apart. It's negative where the gas binds, before it reacts. Only places near the reacting sites were searched.", "eV": {"r²SCAN+rVV10": -0.74, "HSE06-D3(BJ)": -0.73, "rev-vdW-DF2": -0.57, "RPBE": -0.06}, "agreement": "The slab's 3 methods with dispersion agree on the sign, and span 0.17 eV, or 23% of r²SCAN+rVV10's value. RPBE, without dispersion, has the same sign as r²SCAN+rVV10.", "zero_point_term_to_add_eV": {"r²SCAN+rVV10": 0.06}}, {"quantity": "reaction energy", "definition": "The energy of the path's end less that of the reactants apart. It's negative where the step releases energy. The product is the minimum in which this path ends, and may not be the lowest.", "eV": {"r²SCAN+rVV10": -1.2, "HSE06-D3(BJ)": -1.16, "rev-vdW-DF2": -0.88, "RPBE": -0.38}, "agreement": "The slab's 3 methods with dispersion agree on the sign, and span 0.32 eV, or 27% of r²SCAN+rVV10's value. RPBE, without dispersion, has the same sign as r²SCAN+rVV10.", "zero_point_term_to_add_eV": {"r²SCAN+rVV10": 0.09}}], "rate_constants": {"about": "log₁₀ of rates in s⁻¹ over one saddle at one site, by harmonic transition-state theory. Each takes its method's energies, and r²SCAN+rVV10's quantum vibrations of the atoms that the zero-point terms cover, with those under 50 cm⁻¹ raised to that. The spread is that of the methods with dispersion. It isn't the whole error, since tunnelling, other paths, anharmonic motion and the other atoms' entropy are left out. None is given where a barrier is too low for the theory, or from a molecule that the method binds by under 3kT. They haven't been checked against measurements, and aren't rates of growth or etching.", "tables": [{"of": "From the gas over the saddle. It's for a free site and an ideal gas at 1 Torr, and holds while adsorbed molecules mostly desorb again. None is given where they would mostly fill the site.", "rates": [{"celsius": 300, "log10_per_second": {"r²SCAN+rVV10": 4.4, "HSE06-D3(BJ)": 3.7, "rev-vdW-DF2": 3.3, "RPBE": -0.7}, "spread_in_decades": 1.1}, {"celsius": 400, "log10_per_second": {"r²SCAN+rVV10": 4.1, "HSE06-D3(BJ)": 3.5, "rev-vdW-DF2": 3.1, "RPBE": -0.3}, "spread_in_decades": 1.0}, {"celsius": 500, "log10_per_second": {"r²SCAN+rVV10": 3.8, "HSE06-D3(BJ)": 3.3, "rev-vdW-DF2": 3.0, "RPBE": 0.0}, "spread_in_decades": 0.8}]}, {"of": "From the adsorbed complex over the saddle. The molecule can desorb instead, so this doesn't rank gases by how readily they react.", "rates": [{"celsius": 300, "log10_per_second": {"r²SCAN+rVV10": 9.2, "HSE06-D3(BJ)": 8.6, "rev-vdW-DF2": 9.5, "RPBE": null}, "spread_in_decades": 0.9}, {"celsius": 400, "log10_per_second": {"r²SCAN+rVV10": 9.6, "HSE06-D3(BJ)": 9.1, "rev-vdW-DF2": 9.9, "RPBE": null}, "spread_in_decades": 0.8}, {"celsius": 500, "log10_per_second": {"r²SCAN+rVV10": 10.0, "HSE06-D3(BJ)": 9.5, "rev-vdW-DF2": 10.2, "RPBE": null}, "spread_in_decades": 0.7}]}, {"of": "Backwards from the path's end over the saddle.", "rates": [{"celsius": 300, "log10_per_second": {"r²SCAN+rVV10": 7.0, "HSE06-D3(BJ)": 6.6, "rev-vdW-DF2": 8.6, "RPBE": 9.0}, "spread_in_decades": 2.0}, {"celsius": 400, "log10_per_second": {"r²SCAN+rVV10": 8.0, "HSE06-D3(BJ)": 7.7, "rev-vdW-DF2": 9.4, "RPBE": 9.8}, "spread_in_decades": 1.7}, {"celsius": 500, "log10_per_second": {"r²SCAN+rVV10": 8.8, "HSE06-D3(BJ)": 8.6, "rev-vdW-DF2": 10.1, "RPBE": 10.4}, "spread_in_decades": 1.5}]}]}, "states": {"about": "All of these are r²SCAN+rVV10's, unless a key names another method. An atom's number is its place in the cell, and a bonded neighbour is any atom within about 1.3 times the sum of the covalent radii, which at a saddle can be a mere contact. Energies count from the surface before the step, with any arriving gas far away. An imaginary wavenumber is from DFT's curvature along a direction that the optimiser's model gave, so its size is a lower limit. Stiff vibrations are the harmonic ones above 1300 cm⁻¹, of the atoms around the reacting bonds alone. Bader's charges are left out where their basins were doubtful, and on a slab with covalent bonds between like atoms, where their signs can mislead. Löwdin's are on another scale, and are too positive by the electrons that their orbitals miss, as their mean shows. A slab's gap and edges are those of the whole thin slab at its k-points, surface states and underside included, so they aren't the material's own. Those points omit Γ, so they can overstate even the slab's gap, and serve only to compare states. Where a molecule has no bound empty level, its LUMO is a state of its box. The dipole is the whole cell's, and is positive where its positive end is on top.", "in_order": [{"state": "the surface before the step", "is": "a minimum", "bonded_neighbours_Å": {"Ge11": "Ge27 2.44, Ge23 2.44, Ge12 2.53", "Ge15": "Ge27 2.53, Ge31 2.53, Ge16 2.53"}, "loewdin_charges_e": {"Ge11": 0.2, "Ge15": -0.09, "mean of all atoms": 0.03}, "gap_eV": {"r²SCAN+rVV10": 0.72, "HSE06-D3(BJ)": 1.07}, "band_edges_from_the_vacuum_eV": {"r²SCAN+rVV10": {"highest_filled": -5.14, "lowest_empty": -4.41}, "HSE06-D3(BJ)": {"highest_filled": -5.23, "lowest_empty": -4.15}}, "dipole_e_Å": -0.1}, {"state": "the arriving gas", "is": "a molecule of C₂H₄", "stiff_vibrations_per_cm": [1384, 1472, 1683, 3119, 3139, 3196, 3226], "bonded_neighbours_Å": {"C145": "H147 1.08, H148 1.08, C146 1.32", "C146": "H150 1.08, H149 1.08, C145 1.32"}, "loewdin_charges_e": {"C145": -0.29, "C146": -0.29, "mean of all atoms": 0.04}, "homo_lumo_gap_eV": {"r²SCAN+rVV10": 6.24, "HSE06-D3(BJ)": 7.1}}, {"state": "the adsorbed complex", "is": "a minimum off the path, the lowest that was found with the gas whole, which may lie at another site", "energy_eV": -0.74, "lengths_Å": {"C146–Ge11": 2.35, "C145–Ge11": 2.38}, "stiff_vibrations_per_cm": [1308, 1452, 1559, 3124, 3129, 3210, 3232], "bonded_neighbours_Å": {"Ge11": "C146 2.35, C145 2.38, Ge23 2.47, Ge27 2.48, Ge12 2.65", "C145": "H147 1.08, H148 1.08, C146 1.37, Ge11 2.38", "C146": "H149 1.08, H150 1.08, C145 1.37, Ge11 2.35"}, "loewdin_charges_e": {"Ge11": 0.21, "C145": -0.24, "C146": -0.26, "mean of all atoms": 0.03}, "gap_eV": {"r²SCAN+rVV10": 0.74, "HSE06-D3(BJ)": 1.09}, "dipole_e_Å": 0.21, "other_bonds_since_the_reactants": "Ge11–C146 formed"}, {"state": "the path's start", "is": "a minimum", "energy_eV": -0.68, "lengths_Å": {"C145–Ge11": 2.45, "C146–Ge15": 3.77}, "other_bonds_since_the_reactants": "Ge11–C146 formed"}, {"state": "the saddle", "is": "a saddle", "energy_eV": -0.38, "lengths_Å": {"C145–Ge11": 2.26, "C146–Ge15": 2.96}, "imaginary_wavenumber_per_cm": 110, "stiff_vibrations_per_cm": [1445, 1526, 3069, 3153, 3162, 3249], "bonded_neighbours_Å": {"Ge11": "C145 2.26, Ge27 2.44, Ge23 2.49, Ge12 2.59", "Ge15": "Ge27 2.46, Ge16 2.51, Ge31 2.53", "C145": "H147 1.09, H148 1.09, C146 1.39, Ge11 2.26", "C146": "H149 1.08, H150 1.08, C145 1.39"}, "loewdin_charges_e": {"Ge11": 0.21, "Ge15": -0.09, "C145": -0.39, "C146": -0.22, "mean of all atoms": 0.03}, "gap_eV": {"r²SCAN+rVV10": 0.74, "HSE06-D3(BJ)": 1.09}, "dipole_e_Å": 0.19}, {"state": "the path's end", "is": "a minimum", "energy_eV": -1.2, "lengths_Å": {"C145–Ge11": 2.04, "C146–Ge15": 2.04}, "stiff_vibrations_per_cm": [1433, 1438, 3022, 3033, 3073, 3093], "bonded_neighbours_Å": {"Ge11": "C145 2.04, Ge27 2.43, Ge23 2.53, Ge12 2.59", "Ge15": "C146 2.04, Ge27 2.42, Ge16 2.50, Ge31 2.51", "C145": "H148 1.09, H147 1.09, C146 1.54, Ge11 2.04", "C146": "H150 1.09, H149 1.09, C145 1.54, Ge15 2.04"}, "loewdin_charges_e": {"Ge11": 0.22, "Ge15": 0.24, "C145": -0.46, "C146": -0.45, "mean of all atoms": 0.03}, "gap_eV": {"r²SCAN+rVV10": 0.7, "HSE06-D3(BJ)": 1.05}, "dipole_e_Å": 0.12}]}, "structures": {"about": "Positions in Å of the reacting groups and the atoms that hold them, with the vacuum along +z. The slab is periodic in its plane, so two bonded atoms may be printed a cell apart. The minima and saddles are r²SCAN+rVV10's.", "the path's start": "Ge11 8.89 8.01 15.12; Ge12 11.38 7.99 15.78; Ge15 8.62 12.00 15.70; Ge16 11.00 11.99 14.90; Ge23 8.11 5.87 14.09; Ge27 8.10 10.13 14.09; Ge31 8.09 13.88 14.12; C145 7.75 7.30 17.17; C146 7.95 8.64 17.29; H147 6.79 6.91 16.84; H148 8.48 6.58 17.50; H149 7.17 9.35 17.05; H150 8.86 9.04 17.72", "the saddle": "Ge11 8.86 8.10 15.17; Ge12 11.38 8.03 15.77; Ge15 8.65 11.85 15.56; Ge16 11.06 11.96 14.88; Ge23 8.10 5.94 14.18; Ge27 8.12 10.07 13.95; Ge31 8.06 13.88 14.16; C145 7.92 8.50 17.19; C146 7.95 9.82 17.60; H147 6.95 8.08 16.95; H148 8.63 7.82 17.66; H149 7.08 10.45 17.53; H150 8.80 10.22 18.15", "the path's end": "Ge11 8.82 8.24 15.36; Ge12 11.37 8.08 15.78; Ge15 8.72 11.71 15.27; Ge16 11.17 11.97 14.86; Ge23 8.09 6.06 14.29; Ge27 8.15 9.93 13.74; Ge31 8.02 13.90 14.23; C145 7.95 9.27 16.89; C146 8.42 10.73 17.03; H147 6.87 9.23 16.69; H148 8.14 8.74 17.82; H149 7.69 11.31 17.62; H150 9.38 10.79 17.55"}, "run_times": ["relaxations with the learned potential PET-MAD and D3(BJ) (144 atoms): 27 s on 8 vCPUs (AMD EPYC).", "r²SCAN+rVV10 relaxation in our DFT code, with the learned potential PET-MAD choosing the steps, 7 runs (144 to 152 atoms): 69 to 1,305 s each on 16 vCPUs (AMD EPYC, Intel Xeon).", "r²SCAN+rVV10 single point in our DFT code, with a search for lower electronic states, 8 runs (144 to 150 atoms): 153 to 1,416 s each on 16 vCPUs (AMD EPYC, Intel Xeon, Intel Xeon 6975P-C, Intel Xeon Platinum 8259CL).", "search for the step's paths with the learned potential PET-MAD and D3(BJ) (150 atoms): 2,125 s on 16 vCPUs (AMD EPYC).", "r²SCAN+rVV10 relaxation of a molecule in our DFT code, with the learned potential PET-MAD choosing the steps (6 atoms): 15 s on 8 vCPUs (AMD EPYC).", "r²SCAN+rVV10 single point of a molecule in our DFT code, with a search for lower electronic states (6 atoms): 28 s on 8 vCPUs (AMD EPYC).", "r²SCAN+rVV10 search for saddles and their ends in our DFT code, with the learned potential PET-MAD choosing the steps (150 atoms): 803 s on 16 vCPUs (AMD EPYC).", "rev-vdW-DF2 single point of a molecule in our DFT code, with a search for lower electronic states (6 atoms): 9 s on 8 vCPUs (AMD EPYC).", "RPBE single point of a molecule in our DFT code, with a search for lower electronic states (6 atoms): 5 s on 8 vCPUs (AMD EPYC).", "HSE06-D3(BJ) single point of a molecule in our DFT code, with a search for lower electronic states (6 atoms): 13 s on 8 vCPUs (AMD EPYC).", "rev-vdW-DF2 single point in our DFT code, with a search for lower electronic states (144 atoms): 121 s on 16 vCPUs (AMD EPYC).", "RPBE single point in our DFT code, with a search for lower electronic states (144 atoms): 123 s on 16 vCPUs (AMD EPYC).", "HSE06-D3(BJ) single point in our DFT code, with a search for lower electronic states (144 atoms): 33 s on one H200.", "rev-vdW-DF2 single points on 3 structures in our DFT code, with a search for lower electronic states (150 atoms): 602 s on 16 vCPUs (AMD EPYC).", "RPBE single points on 3 structures in our DFT code, with a search for lower electronic states (150 atoms): 584 s on 16 vCPUs (Intel Xeon).", "HSE06-D3(BJ) single points on 3 structures in our DFT code, with a search for lower electronic states (150 atoms): 115 s on one H100.", "r²SCAN+rVV10 force constants by finite differences in our DFT code, 4 runs (144 to 150 atoms): 932 to 2,434 s each on 16 vCPUs (AMD EPYC).", "r²SCAN+rVV10 force constants by finite differences in our DFT code (6 atoms): 66 s on 8 vCPUs (AMD EPYC)."]}